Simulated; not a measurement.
{"formula": "Ca2LaPaS6", "space_group": "R3", "property": "spin–orbit splittings at the band edges", "method": {"name": "r²SCAN with spin–orbit coupling", "program": "dft", "known_error": "In our tests on 11 semiconductors with no atom heavier than tellurium, r²SCAN's split-off energies were typically 5% under the measured ones (in Carrier and Wei, arXiv:cond-mat/0403409), while its gaps are usually too narrow, and its spin splittings have had only one test against measurement (Sakano et al., arXiv:1205.3005)."}, "notes": ["The bands, and so the gap, were made self-consistent with spin–orbit coupling, with no atom moved.", "Coordinates of k are in the reciprocal axes of the conventional cell.", "The remaining notes are on the crystal's structure and ground state.", "Few compounds of Pa have been made, so a missing competing phase is likelier than usual.", "The gap in r²SCAN+rVV10 is typically 20 to 30% too narrow, by our tests.", "With spin–orbit coupling a gap in r²SCAN+rVV10 is usually too narrow, so it needn't be nearer the real one than the gap without."], "structure": {"cell": {"a": 7.05, "c": 18.613}, "sites": [["Ca", "3a", 0, 0, 0], ["Ca", "3a", 0, 0, 0.4913], ["La", "3a", 0, 0, 0.2051], ["Pa", "3a", 0, 0, 0.6948], ["S", "9b", 0.0064, 0.7154, 0.6025], ["S", "9b", 0.0384, 0.3413, 0.7666]], "relaxed_in": "r²SCAN+rVV10", "starting_structure": "a calculated one from the Alexandria database"}, "values": {"r²SCAN_gap_without_the_coupling_eV": 2.33, "r²SCAN_gap_with_the_coupling_eV": 2.13, "valence_top_at": "near k = (0.65, −0.39, 0.3)", "conduction_bottom_at": "near k = (0.44, 0, 0.94)", "valence_spin_splitting_meV": 30, "conduction_spin_splitting_meV": 37, "conduction_spin_splitting_coefficient_α_eV_Å": 0.15}, "ground_state": {"method": "r²SCAN+rVV10", "program": "dft", "energy_above_hull_meV_per_atom": 93, "magnetic_order": "none"}, "notes_on_the_results": {"notes": ["Without the coupling, the conduction edge at the zone-boundary point k = (0.5, 0, 0.5) has three levels within 266 meV. With it, the second pair of levels there lies 268 meV higher than the first, and the third 354 meV higher. The closest fit to one threefold level has a split-off energy of 202 meV. That doesn't count as a value, since they may be unrelated f levels of La or Pa.", "Without the coupling, the valence edge isn't a threefold level that lies clear of the other bands, so it gets no split-off energy.", "Spins at the valence edge: the band's two branches lie 30 meV apart. The edge is a valley away from the k-points at which time reversal makes them meet, so it has no linear coefficient. Of such points the band comes nearest to the edge at the zone-boundary point k = (0.5, 0, 0.5), 34 meV lower, near which its branches part by 2αk, with α of 0.27 eV Å roughly along [3 3 1], 0.09 roughly along [0 3 −1], and next to nothing at right angles to both.", "Spins at the conduction edge: the band's two branches lie 37 meV apart. The edge lies 0.161 Å⁻¹ from the zone-boundary point k = (0.5, 0, 0.5), where time reversal makes them meet, and 15 meV lower than the band there. Near that point they part by 2αk, with a linear coefficient α of 0.15 eV Å along [3 0 −2], 0.07 roughly along [3 2 1], and next to nothing at right angles to both. The spins point towards the point or away from it, in a radial pattern, one way where k lies roughly along [1 −3 0] and the other way where it lies across that. Their component along any one axis makes up at most 84% of their squared length, with each direction of k weighted by its splitting squared. The points that are equivalent to it, or nearly, have other axes, and over them all the share is 80%. Rashba's pattern makes up 3% of the spins' squared length, with the same weights."]}, "run_times": {"this_property": ["r²SCAN single point, 2 runs (10 atoms): 13 s (50 k-points) and 24 s (162 k-points) on 4 vCPUs (Intel Xeon).", "r²SCAN single point with band energies, 3 runs (10 atoms, 50 k-points): from 21 s (bands at 42 k-points) to 29 s (bands at 30 k-points) on 4 vCPUs (Intel Xeon), summing to 75 s.", "r²SCAN+SOC single point with band energies (10 atoms, 50 k-points, with a search for the band edges over many further k-points): 29 s on 16 vCPUs (Intel Xeon).", "Together these used 15 vCPU-minutes."]}}